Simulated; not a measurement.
{"formula": "Ti5MoN6", "space_group": "C2/m", "property": "dilute substitutional solute", "of": {"solute": "Al"}, "method": {"name": "r²SCAN supercell, relaxed in a fixed cell and corrected for its strain", "program": "dft", "known_error": "In pure non-magnetic metals, plain r²SCAN missed 22 measured heats of solution by 0.13 eV on average and up to 0.5, 32 changes of volume by 0.6 Å³ and up to 3.8, with transition metals' the worst, and 18 bindings with a vacancy by 0.07 eV and up to 0.2, and all three heats at saturation were 0.3 to 0.7 eV too high; no compound was checked."}, "notes": ["One atom of Al took the place of one of Mo or Ti or N in a supercell of 96 atoms that repeats every 10.4 Å, and the atoms were relaxed in the fixed cell. Each of six unlike sites was calculated.", "An element's sites are numbered in the order in which the structure lists them."], "structure": {"cell": {"a": 5.202, "b": 9.015, "c": 5.184, "beta": 109.38}, "sites": [["Ti", "2a", 0, 0, 0], ["Ti", "4g", 0, 0.3382, 0], ["Ti", "4h", 0, 0.166, 0.5], ["Mo", "2d", 0, 0.5, 0.5], ["N", "4i", 0.2423, 0, 0.7541], ["N", "8j", 0.2438, 0.1721, 0.2453]], "relaxed_in": "r²SCAN", "starting_structure": "a calculated one from the Alexandria database"}, "values": {"replaces": "Mo", "heat_of_solution_from_its_element_eV": -1.46, "chemical_potential_of_the_replaced_atom_for_that_heat_from_its_element_eV": 0.0, "heat_of_solution_at_saturation_eV": 0.71, "change_of_volume_Å3_per_solute_atom": -2.8}, "ground_state": {"method": "r²SCAN", "program": "dft", "energy_above_hull_meV_per_atom": 34, "magnetic_order": "none"}, "notes_on_the_results": {"notes": ["Its heat of solution on Mo is −1.46 eV, counted from fcc Al (space group Fm-3m), so dissolving it gives off heat. By these energies the host lies above a mixture of other phases, and so can't grow in equilibrium. The conditions that those would set stand in for its growth, with a chemical potential, counted from the element at 0 K, of 0.00 eV for Mo. The heat would be −1.45 eV on Ti2, −1.40 eV on Ti1, −1.36 eV on Ti3, 7.33 eV on N1 and 7.39 eV on N2. At saturation the heat on Mo is 0.71 eV, with chemical potentials, counted from the elements at 0 K, of −2.17 eV for Al and 0.00 eV for Mo, in equilibrium with elemental Mo, solid Mo₅N₆ (structure by analogy) and solid AlN from the Materials Project. That heat depends on how stable solid Mo₅N₆ really is, for which only a predicted structure was used. The higher the heat at saturation, the less dissolves. The host lies 34 meV per atom above its competing phases of other formulas, and is taken as level with them for the chemical potentials, which is a convention: setting them by the host and some of those phases could move a heat by many times that much.", "With the Al on Mo, relaxing moves the nearest atoms: 6 N by 0.13 Å inwards. The Al stays on the site, and as nearest neighbours has 6 N at 2.05 Å. By the cell's stress and the host's bulk modulus, each atom of Al would shrink the crystal by 2.8 Å³, or 29% of a mean atom's volume. The solute is set against the supercell relaxed without it, which lies 0.07 eV under the undistorted crystal. This state has no moments, and no run started with one on the solute.", "On Ti2 the Al would change the volume by −1.9 Å³, and has 6 N at 2.00 to 2.05 Å. On Ti1 it would change the volume by −2.1 Å³, and has 6 N at 1.95 to 2.07 Å. On Ti3 it would change the volume by −2.0 Å³, and has 6 N at 2.04 Å. On N1 it would change the volume by +13.3 Å³, and has 5 Ti at 2.30 to 2.37 Å and 1 Mo at 2.31 Å.", "No site between the atoms was calculated. Each cell was relaxed again after the Al had been pushed 0.3 Å off its place, so that no symmetry could hold it. That lowered the cell's energy by 0.08 eV for the lone Al on Mo, 0.03 eV for the lone Al on Ti3 and 0.03 eV for the lone Al on N1, and the results above are for those forms. A lower form may still have been missed. Zero-point motion and the entropy of vibrations are left out."]}, "run_times": {"this_property": ["Choice of a supercell: 2 s on 16 vCPUs (AMD EPYC).", "r²SCAN single point (12 atoms, 1,440 k-points): 25 s on 4 vCPUs (AMD EPYC).", "r²SCAN single point, 28 runs: from 23 s (12 atoms, 1,440 k-points) to 15 min (96 atoms, 180 k-points) on 16 vCPUs, summing to 2.3 h.", "r²SCAN relaxation in a fixed cell, 21 runs (96 atoms, 3×3×3 k-mesh): from 38 s (5 steps) to 8.1 min (15 steps) on 16 vCPUs, summing to 76 min.", "Together these used 57 vCPU-hours.", "Its runs, timed or not, include those on the perfect crystal, but not any shared ones behind its elements' energies and its competing phases."]}}